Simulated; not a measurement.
{"formula": "Ti2VCo3", "space_group": "P4/mmm", "property": "Bader charges", "method": {"name": "r²SCAN, with Bader's analysis of the density", "program": "our DFT code", "known_error": "In our tests on over 100 crystals, our DFT code's and VASP's mean charges of an element differed by 0.01 e in the median, and by about 0.3 e at most, in perchlorates, where our DFT code's match a calculation with all the electrons."}, "notes": ["Sites are numbered by element in the order of the structure's list, and are given only where an element's atoms differ by 0.05 e or more.", "A Bader charge is not an oxidation state: in a salt it's usually smaller, and in an alloy it also counts how the atoms share the space.", "Our own script averages the atoms' charges, and gives any maximum of the density on a bond between two like atoms of a non-metal or metalloid to those atoms.", "Electrons between the atoms, as in an electride, count as an atom's unless the density has a maximum there.", "The remaining notes are on the crystal's structure and ground state.", "r²SCAN puts the magnetic metals Cr, Fe and Co too low in energy beside many of their compounds, so one that has been made can seem unstable, most of all where that element is among its competing phases.", "r²SCAN can give a metal moments that are too large, or that the real one lacks, and can choose the wrong order."], "structure": {"cell": {"a": 2.965, "c": 8.807}, "sites": [["Ti", "2g", 0, 0, 0.3288], ["V", "1a", 0, 0, 0], ["Co", "1d", 0.5, 0.5, 0.5], ["Co", "2h", 0.5, 0.5, 0.1628]], "relaxed_in": "r²SCAN", "starting_structure": "a calculated one from the Alexandria database"}, "values": {"mean_charges_e": {"Ti": 1.33, "V": 0.87, "Co": -1.17}, "charges_of_unlike_sites_e": {"Co1": -1.32, "Co2": -1.1}, "mean_basin_volumes_Å3": {"Ti": 9.7, "V": 10.7, "Co": 15.8}}, "ground_state": {"method": "r²SCAN", "program": "our DFT code", "energy_above_hull_meV_per_atom": 4, "magnetic_order": "ferromagnetic"}, "run_times": {"this_property": ["Our DFT code, r²SCAN single point with Bader charges (6 atoms, 1,152 k-points, spin-polarised): 1.8 min on 4 vCPUs (Intel Xeon)."]}}